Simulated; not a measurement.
{"step": "CH3C(CH)O* → CH2C(CH)O* + H*", "face": "NiSi₂(111)", "about": "Part of a network of reactions for the thermal atomic layer deposition of NiSi2 on itself. The slab was cut from the crystal at rev-vdW-DF2's lattice (a = 5.437 Å), and is 10.9 Å thick, with its lowest 50% of atoms held and Si outermost. In rev-vdW-DF2 it had the lowest surface energy of 18 endings of 9 low-index faces that aren't polar, each in its smallest cell, at chemical potentials midway between those of the film's equilibria with its two neighbouring solids. In rev-vdW-DF2's tests of this slab with Cl, CO and an adatom, a finer k-mesh than the energies' moved an energy of adsorption by up to 0.02 eV (2.5%), a wider cell (where the site was the same) by 0.009 eV (1.1%), and more held layers by 0.01 eV (1.2%), where the percentages are of those energies' mean size.", "method": "Plane-wave PAW DFT in our DFT code. rev-vdW-DF2 made the structures and vibrations, from starts that learned potentials proposed, and r²SCAN+rVV10, optB88-vdW and RPBE are single points on those structures. optB88-vdW is close kin to rev-vdW-DF2, so their agreement shows little, and RPBE has no dispersion, so it binds large fragments too weakly. A star marks what is adsorbed. Each fragment is alone in its cell on a clean face, where a film that grows is crowded and rough. Energies are electronic, with no zero-point energy unless they say so. The slab is Ni36Si72, with its lowest 54 atoms held, in a cell of 1.15 nm² by 27.5 Å, with a dipole correction. Its k-mesh is 2×2 shifted for structures and 3×3 shifted for energies, which are extrapolated from a Gaussian smearing of 0.2 eV. Each energy had a search for lower electronic states. rev-vdW-DF2's also tested for a magnet, and the other methods have spin only where it found one. Wavenumbers are with the slab held still, so by the reduced mass the stretch of a bond to one of its atoms is too low, by up to about half where that atom is much the lighter. Reactants and products are each at their lowest found, and apart, from runs that aren't among those timed here. Atoms count as bonded within 1.22 times the sum of their covalent radii plus 0.1 Å, and hollows of different stacking aren't told apart.", "search": "The learned potential PET-MAD began 18 scans and 40 guesses with the bonds half made, and refined the lowest, which it also tried at 24 other places. Another learned potential climbed from 32 copies of the lowest tops. DFT tried 3 of the lowest paths, and a lower one may exist. Moves between sites and conformers are taken to be faster than the step. One calculator jumped between all these structures, which is the likely cause of any warning on its trajectory's energy.", "known_errors": ["Against 15 barriers of small molecules on Ru, Rh, Ir and NiAl, derived from measurements (three are those of functionals that match molecular beams, one of them RPBE), the mean absolute error was 0.41 eV (46% of the mean size) in rev-vdW-DF2, 0.50 (55%) in r²SCAN+rVV10, 0.35 (39%) in optB88-vdW and 0.16 (18%) in RPBE. On average rev-vdW-DF2 put the 7 from the gas 0.56 eV (77%) too low, the 5 splittings on the surface 0.29 eV (31%) too low and the 3 recombinations 0.28 eV (22%) too high. In rev-vdW-DF2, 29 differences between them of over 0.2 eV (0.87 on average) were 58% off, and 86% had the right sign. So rev-vdW-DF2 missed our pass mark (0.2 eV and 25%, with differences under 50% off and 85% right in sign). RPBE met it. Trends between faces are barely tested. No measured case had a halogen, a precursor or a large ligand, or was on Mo or a silicide.", "A random 162 steps were searched again on PET-MAD alone, about three times as hard and from another seed. In rev-vdW-DF2 its top was over 0.1 eV lower (about 14% of a typical barrier) in 24, and that much higher in 11. Only 10 of the lower ones were converged saddles that lead to the products, and those were at most 0.5 eV lower.", "As a test of the program alone, VASP made r²SCAN+rVV10 single points on the same structures for 1099 steps of smaller fragments without spin. Its barriers differed from our DFT code's by a mean 0.004 eV (0.6% of their mean size), and by at most 0.03."], "outcome": "The top is a saddle that was converged on DFT's forces, with a negative curvature along its mode. DFT relaxations from its two sides gave the structures before and after it. Those could stop at 0.05 eV/Å, so either may be a shelf and no true minimum.", "top_above_the_reactants_eV": {"rev-vdW-DF2": 1.05, "r²SCAN+rVV10": 1.05, "optB88-vdW": 1.13, "RPBE": 1.32, "range": "0.27 eV, 24% of their mean size (0.08 eV without RPBE)"}, "reaction_energy_eV": {"rev-vdW-DF2": 0.55, "r²SCAN+rVV10": 0.43, "optB88-vdW": 0.64, "RPBE": 0.91, "range": "0.48 eV, 76% of their mean size (0.21 eV without RPBE)", "signs": "agree"}, "rates": {"about": "By transition-state theory, at kT/h over the highest in free energy of the top and the two sides, with no tunnelling, diffusion or count of equivalent paths. Where two fragments meet, a constant is per site, and is to be multiplied by both coverages. The adsorbate's atoms vibrate harmonically on a rigid slab, with imaginary modes and those under 50 cm⁻¹ raised to that, which understates the entropy of what is loosely bound.", "°C": [200, 300, 400], "forward": {"rev-vdW-DF2_zero_point_change_to_the_top_eV": -0.15, "rev-vdW-DF2_prefactor_over_the_top_at_300_°C_per_s": "6.1e+11", "log10_rate_constant_per_s": {"rev-vdW-DF2": [2.2, 3.9, 5.1], "r²SCAN+rVV10": [2.2, 3.9, 5.1], "optB88-vdW": [1.3, 3.2, 4.5], "RPBE": [-0.7, 1.5, 3.1], "range": [2.9, 2.4, 2.0], "range_without_RPBE": [0.9, 0.7, 0.6]}}, "backward": {"rev-vdW-DF2_zero_point_change_to_the_top_eV": -0.06, "rev-vdW-DF2_prefactor_over_the_top_at_300_°C_per_s": "1.2e+13", "log10_rate_constant_per_s": {"rev-vdW-DF2": [8.3, 9.1, 9.8], "r²SCAN+rVV10": [6.9, 8.0, 8.8], "optB88-vdW": [8.4, 9.3, 9.9], "RPBE": [9.2, 10.0, 10.5], "range": [2.3, 2.0, 1.7], "range_without_RPBE": [1.5, 1.3, 1.1]}}}, "in_rev-vdW-DF2": {"apart": {"CH3C(CH)O*": "C to 1 Si; O to 1 Si", "CH2C(CH)O*": "C to 1 Ni and 1 Si; C to 1 Si; O to 1 Si", "H*": "H to 1 Si"}, "along_the_path": {"before": {"eV_against_the_top_on_the_structures_mesh": -0.83, "parting_C4–H5_Å": 1.1, "bonded": "C to 1 Ni and 1 Si; O to 1 Si"}, "top": {"eV_against_the_top_on_the_structures_mesh": 0.0, "parting_C4–H5_Å": 1.62, "bonded": "C to 1 Ni and 1 Si; H to 1 Si; O to 1 Si"}, "after": {"eV_against_the_top_on_the_structures_mesh": -0.55, "parting_C4–H5_Å": 3.52, "bonded": "C to 1 Ni and 1 Si; H to 1 Si; O to 1 Si"}}, "at_the_top": {"bonds_to_the_slab_Å": {"C1–Si(s)": [1.85], "C1–Ni(s)": [2.22], "H5–Si(s)": [1.68], "O8–Si(s)": [1.71]}, "own_bonds_Å": {"C1–H2": 1.1, "C1–C3": 1.43, "C3–C4": 1.4, "C4–H6": 1.09, "C4–H7": 1.09, "C3–O8": 1.38}, "bader_charge_e": -1.84, "bader_charges_e": {"C1": -0.85, "H2": 0.03, "C3": 0.54, "C4": -0.06, "H5": -0.26, "H6": 0.04, "H7": 0.05, "O8": -1.33}, "work_function_eV": {"clean": 4.74, "with_it": 4.6}, "d_band_centre_of_the_bonded_atoms_when_clean_eV": -2.67, "largest_move_of_a_slab_atom_Å": 0.13, "wavenumbers_cm-1": "923i 145 188 211 273 370 436 565 594 632 655 839 885 921 985 1015 1155 1220 1271 1376 1470 2944 3049 3139", "structure_Å": "C1 0.00 0.00 1.27; H2 1.05 0.12 1.60; C3 -0.63 -1.05 2.00; C4 0.17 -1.85 2.83; H5 1.21 -2.27 1.66; H6 0.99 -1.38 3.38; H7 -0.26 -2.76 3.25; O8 -1.87 -1.52 1.67; Ni(s) -0.14 -0.88 -0.77; Si(s) -0.30 1.35 0.05; Si(s) 1.72 -2.08 0.07; Si(s) -2.15 -1.92 0.04"}}, "run_times": ["a search for a fragment's poses with the learned potential PET-MAD (116 atoms): 984 s on 16 vCPUs (Intel Xeon).", "a search for a step's saddles with the learned potential PET-MAD (116 atoms): 1,133 s on 16 vCPUs (AMD EPYC).", "rev-vdW-DF2 search for a saddle and its ends in our DFT code, with the learned potential PET-MAD choosing the steps, 2 runs (116 atoms): 601 to 3,971 s each on 16 vCPUs (AMD EPYC, Intel Xeon).", "rev-vdW-DF2 relaxation of a slab in our DFT code (108 atoms): 33 s on 16 vCPUs (AMD EPYC).", "rev-vdW-DF2 single point on a slab in our DFT code, with a search for lower electronic states, 3 runs (108 to 116 atoms): 26 to 305 s each on 16 vCPUs (AMD EPYC).", "r²SCAN+rVV10 single point on a slab in our DFT code, with a search for lower electronic states, 2 runs (108 to 116 atoms): 128 to 197 s each on 16 vCPUs (AMD EPYC).", "optB88-vdW single point on a slab in our DFT code, with a search for lower electronic states, 2 runs (108 to 116 atoms): 47 to 63 s each on 16 vCPUs (AMD EPYC).", "RPBE single point on a slab in our DFT code, with a search for lower electronic states, 2 runs (108 to 116 atoms): 45 to 58 s each on 16 vCPUs (AMD EPYC).", "searches for saddles and their ends with a learned potential, and not DFT (116 atoms): 18 s on one shared H100.", "rev-vdW-DF2 force constants of an adsorbate by finite differences in our DFT code, 2 runs (116 atoms): 1,300 to 1,387 s each on 16 vCPUs (Intel Xeon)."]}